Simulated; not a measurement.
{"series": "on several surfaces: first Zr(NEtMe)₄ binds at X–H and loses NEtMe as HNEtMe; and in this step O₃ enters a C–H bond of the grafted group's NEtMe", "what_changes": "the surface", "about": "These values are gathered from the members' own records, and the series may have further members that aren't given here. A pair of members is compared in the methods that have both. The methods disagree on it if two put it in opposite orders, each by more than any stated margin, and it's otherwise too close to tell if one is within that margin. Signs are counted likewise. A percentage is null where the mean size is within the margin. Agreement between methods doesn't show that they're right.", "quantities": [{"quantity": "the saddle's energy from the gas, in eV", "methods_and_checks": ["Plane-wave PAW DFT on slabs in the DFT code, with no zero-point terms. A learned potential proposed the structures, r²SCAN+rVV10 converged them, and any other method is a single point on those. This sort of step hasn't been checked against measurements. Where 17 of our saddles' energies from the gas were set against experiments, mostly for small molecules on silicon and metals, r²SCAN+rVV10 was off by 0.38 eV on average (70% of their mean size), and too low in 16. On the same structures the error was 0.30 eV (55%) in rev-vdW-DF2, 0.28 eV (51%) in RPBE. RPBE has no dispersion term, so can put a state that dispersion binds, as it does a large adsorbed molecule, far too high. The methods' agreement is therefore also counted without it."], "members": [{"member": "hydroxylated monoclinic ZrO₂(-111), with 4.5 bridging OH per nm²", "note": "Its own record lists a doubt.", "r²SCAN+rVV10": -0.53, "HSE06-D3(BJ)": -0.18, "rev-vdW-DF2": -0.52, "RPBE": -0.14}, {"member": "α-cristobalite SiO₂(101) with 4.9 single silanols per nm²", "note": "Its own record lists a doubt.", "r²SCAN+rVV10": -1.23, "HSE06-D3(BJ)": -0.89, "rev-vdW-DF2": -1.14, "RPBE": -0.63}], "agreement": {"margin": 0.03, "all methods but RPBE": {"on_each_member's_sign": {"agree": 2, "disagree": 0}, "on_each_pair's_order": {"agree": 1, "disagree": 0}}, "all methods": {"on_each_member's_sign": {"agree": 2, "disagree": 0}, "on_each_pair's_order": {"agree": 1, "disagree": 0}}, "HSE06-D3(BJ) against r²SCAN+rVV10": {"on_each_member's_sign": {"agree": 2, "disagree": 0}, "on_each_pair's_order": {"agree": 1, "disagree": 0}, "mean_difference": 0.345, "mean_absolute_difference_as_percent_of_the_mean_size": 39.2, "mean_absolute_difference_in_changes_between_members_as_percent_of_their_mean_size": 1.4}, "rev-vdW-DF2 against r²SCAN+rVV10": {"on_each_member's_sign": {"agree": 2, "disagree": 0}, "on_each_pair's_order": {"agree": 1, "disagree": 0}, "mean_difference": 0.05, "mean_absolute_difference_as_percent_of_the_mean_size": 5.7, "mean_absolute_difference_in_changes_between_members_as_percent_of_their_mean_size": 11.4}, "RPBE against r²SCAN+rVV10": {"on_each_member's_sign": {"agree": 2, "disagree": 0}, "on_each_pair's_order": {"agree": 1, "disagree": 0}, "mean_difference": 0.495, "mean_absolute_difference_as_percent_of_the_mean_size": 56.2, "mean_absolute_difference_in_changes_between_members_as_percent_of_their_mean_size": 30.0}}}, {"quantity": "the reaction energy, in eV", "methods_and_checks": ["Plane-wave PAW DFT on slabs in the DFT code, with no zero-point terms. A learned potential proposed the structures, r²SCAN+rVV10 converged them, and any other method is a single point on those. This sort of step hasn't been checked against measurements. Where 17 of our saddles' energies from the gas were set against experiments, mostly for small molecules on silicon and metals, r²SCAN+rVV10 was off by 0.38 eV on average (70% of their mean size), and too low in 16. On the same structures the error was 0.30 eV (55%) in rev-vdW-DF2, 0.28 eV (51%) in RPBE. RPBE has no dispersion term, so can put a state that dispersion binds, as it does a large adsorbed molecule, far too high. The methods' agreement is therefore also counted without it."], "members": [{"member": "hydroxylated monoclinic ZrO₂(-111), with 4.5 bridging OH per nm²", "note": "Its own record lists a doubt.", "r²SCAN+rVV10": -2.96, "HSE06-D3(BJ)": -2.85, "rev-vdW-DF2": -2.59, "RPBE": -1.67}, {"member": "α-cristobalite SiO₂(101) with 4.9 single silanols per nm²", "note": "Its own record lists a doubt.", "r²SCAN+rVV10": -2.41, "HSE06-D3(BJ)": -2.33, "rev-vdW-DF2": -2.14, "RPBE": -1.55}], "agreement": {"margin": 0.03, "all methods but RPBE": {"on_each_member's_sign": {"agree": 2, "disagree": 0}, "on_each_pair's_order": {"agree": 1, "disagree": 0}}, "all methods": {"on_each_member's_sign": {"agree": 2, "disagree": 0}, "on_each_pair's_order": {"agree": 1, "disagree": 0}}, "HSE06-D3(BJ) against r²SCAN+rVV10": {"on_each_member's_sign": {"agree": 2, "disagree": 0}, "on_each_pair's_order": {"agree": 1, "disagree": 0}, "mean_difference": 0.095, "mean_absolute_difference_as_percent_of_the_mean_size": 3.5, "mean_absolute_difference_in_changes_between_members_as_percent_of_their_mean_size": 5.5}, "rev-vdW-DF2 against r²SCAN+rVV10": {"on_each_member's_sign": {"agree": 2, "disagree": 0}, "on_each_pair's_order": {"agree": 1, "disagree": 0}, "mean_difference": 0.32, "mean_absolute_difference_as_percent_of_the_mean_size": 11.9, "mean_absolute_difference_in_changes_between_members_as_percent_of_their_mean_size": 18.2}, "RPBE against r²SCAN+rVV10": {"on_each_member's_sign": {"agree": 2, "disagree": 0}, "on_each_pair's_order": {"agree": 1, "disagree": 0}, "mean_difference": 1.08, "mean_absolute_difference_as_percent_of_the_mean_size": 40.0, "mean_absolute_difference_in_changes_between_members_as_percent_of_their_mean_size": 78.2}}}]}